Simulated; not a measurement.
{"formula": "EuPdCd", "space_group": "Pnma", "property": "Mössbauer parameters", "of": {"nucleus": "151Eu"}, "method": {"name": "r²SCAN", "program": "our DFT code", "known_error": "In our tests its isomer shifts missed 26 measured ones by 1.3 mm/s on average, of a range of 14."}, "notes": ["The parameters are for atoms at rest. Velocities are for the γ ray of 21.54 keV. The coupling is eQVzz, for the ground level's tabulated quadrupole moment Q of +903 mb (Stone, IAEA, INDC(NDS)-0833, 2021).", "The isomer shift is against EuF₃, from the density at the nucleus by a straight line that is fitted to the measured shifts of 26 sites. It spreads the shifts of Eu(II) about half as widely again as they are measured. For Eu(III) it has held only in oxides and a fluoride. Beside Cl and Br, r²SCAN left that ion partly divalent, and its shift 4 mm/s too low. We haven't compared this nucleus's calculated couplings with measured ones.", "Spin–orbit coupling is left out, which can move the gradients at and beside Eu. In our tests it moved some heavy elements' by next to nothing, and Bi's in Bi₂Se₃ by over half.", "The gradients are those of the magnetic state, whose order, uneven filling of the orbitals or slight distortion can give a site a gradient or an asymmetry that the structure's symmetry forbids.", "In a metal, Eu that is really trivalent or of intermediate valence can come out too nearly divalent, with a shift that is several mm/s too low.", "The remaining notes are on the crystal's structure and ground state.", "r²SCAN puts Eu's filled 4f levels too high, which narrows the gap of a compound of divalent Eu or closes it, and its volume can be 5% too small.", "r²SCAN can choose the wrong magnetic order in a metal."], "caution": "The crystal's structure or ground state is in some doubt; see the notes after the results.", "structure": {"cell": {"a": 7.41, "b": 4.372, "c": 8.645}, "sites": [["Eu", "4c", 0.0361, 0.25, 0.181], ["Pd", "4c", 0.2609, 0.25, 0.8725], ["Cd", "4c", 0.1402, 0.25, 0.5619]], "relaxed_in": "r²SCAN", "starting_structure": "a measured one from the Crystallography Open Database"}, "values": {"sites": {"Eu": {"isomer_shift_mm_per_s": -6.6, "quadrupole_coupling_mm_per_s": 7.47, "Vzz_1e21_V_per_m2": 5.94, "asymmetry": 0.44, "Vzz_axis": "at 62° to its shortest bond (to Pd)"}}}, "ground_state": {"method": "r²SCAN", "program": "our DFT code", "energy_above_hull_meV_per_atom": 0, "magnetic_order": "ferromagnetic"}, "repeats": [{"of": "a Mössbauer calculation", "report": ["Mössbauer parameters of ¹⁵¹Eu, by VASP in r²SCAN, for the crystal at rest. Every atom is held where it was in our DFT code's calculation of the quadrupole splitting.", "Eu: quadrupole coupling eQVzz +6.95 mm/s, from Vzz = +5.53 at 63° to its shortest bond (to Pd) and η = 0.43.", "Vzz is in 10²¹ V/m², and the coupling is for Q = +903 mb, which is the ground level's.", "Spin–orbit coupling is left out, which can move the gradients at and beside Eu.", "By ABINIT in r²SCAN, with every atom held where it was in our DFT code's calculation, the isomer shift of ¹⁵¹Eu is −6.5 mm/s at Eu. ABINIT freezes the core electrons, so it has a straight-line calibration of its own, which misses 25 measured sites by 1.3 mm/s on average.", "ABINIT's shift is for our DFT code's structure, and comes from a line of its own, fitted to nearly the same measured crystals. The number of sites follows from the structure, which the repeat holds, so it isn't checked."], "run_times": {"this_calculation": ["ABINIT, r²SCAN electron densities at the nuclei with their ground state (12 atoms, 144 k-points, spin-polarised): 64 min on 16 vCPUs (Intel Xeon)."]}}], "notes_on_the_results": {"notes": ["No hyperfine field is given, since in our tests at Eu and Gd its contact part was 3 to 8 times the whole measured field.", "The remaining notes are on the crystal's structure and ground state.", "Learned potentials relaxed some other structures of this formula and put them higher, and DFT didn't calculate them, so one may still be lower."]}}